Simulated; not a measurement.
{"formula": "Lu3TaO7", "space_group": "C222_1", "property": "large polarons", "method": {"name": "r²SCAN, by Fröhlich's model and Feynman's solution of it, from the band masses, the Born charges and the vibrations at Γ", "program": "dft", "known_error": "In our tests on six simple semiconductors and halides, the electrons' coupling lay within 20% of the value that follows from measurements in five (listed by Devreese, arXiv:cond-mat/0004497) and was half of it in CuCl (whose measured phonon we took from memory), and holes, edges of d or f bands and compounds of Pb, Bi or Po weren't tested."}, "notes": ["Spin–orbit coupling is left out. Where an edge is made of the levels of Ta, other than s levels, it can change that carrier's mass severalfold, and the other values change with the mass.", "r²SCAN puts lutetium's filled 4f level too high, which may make the holes too heavy. In our tests on 66 wide-gap oxides of Lu, their conductivity mass in r²SCAN was typically 1.5 times that on HSE06's bands, and in 20 it was over twice that.", "Masses are in electron masses, at the polar phonons' energy from each band edge, and α is the Fröhlich coupling. The model leaves out short-range forces, which can trap a carrier whatever its α.", "Here k is in the reciprocal vectors of the cell that is given.", "The remaining notes are on the crystal's structure and ground state.", "In a wide-gap oxide of Ti, V, Nb, Ta, Mo or W, the gap in r²SCAN is typically 0 to 15% below the measured edge of absorption, by our tests.", "With spin–orbit coupling a gap in r²SCAN is usually too narrow, so it needn't be nearer the real one than the gap without."], "caution": "Some of these results are doubtful; see the notes after them.", "values": {"electron_frohlich_coupling": 3.44, "electron_polaron_binding_meV": 254, "electron_polaron_mass_m_e": 4.4, "hole_frohlich_coupling": 3.72, "hole_polaron_binding_meV": 275, "hole_polaron_mass_m_e": 4.8, "mean_longitudinal_polar_phonon_meV": 70}, "structure": {"cell": {"a": 7.437, "b": 10.325, "c": 7.306}, "sites": [["Lu", "4a", 0.0393, 0, 0], ["Lu", "8c", 0.2321, 0.2675, 0.7595], ["Ta", "4a", 0.5028, 0, 0], ["O", "4b", 0, 0.1291, 0.25], ["O", "4b", 0, 0.5727, 0.25], ["O", "4b", 0, 0.8596, 0.25], ["O", "8c", 0.1794, 0.3698, 0.0477], ["O", "8c", 0.2075, 0.3763, 0.475]], "relaxed_in": "r²SCAN", "starting_structure": "a calculated one from the Materials Project"}, "ground_state": {"method": "r²SCAN", "program": "dft", "energy_above_hull_meV_per_atom": 14, "magnetic_order": "none"}, "notes_on_the_results": {"notes": ["ε∞ is 4.28 and ε₀ is 22.1, and 1/ε∞ − 1/ε₀, as a mean over directions, is 0.188. The longitudinal polar modes that screen most lie between 48 and 94 meV.", "Electrons, at Γ: the conductivity mass is 1.8, and α uses ⟨√m⟩² = 1.7. Summed over the polar modes, α is 3.44, and with a mean phonon of 70 meV the length √(ħ/2mω) is 5.7 Å. The polaron is bound by 254 meV, and its mass is 4.4. With the band's anisotropy, the coupling adds to the polaron's mass, to first order, as α = 4.07 would in a round band. By direction and band, the masses run from about 0.74 to 3.2 or more, so one mass stands for them only roughly. So heavy a carrier, with so short a length, may really be a small polaron, which this model doesn't describe. The band is no ellipsoid, and by a rough estimate its warping could change the polaron's mass by a tenth to a fifth. Another valley at the zone-boundary point k = (0, 1, 0), 0.14 eV further from the gap, is left out.", "Holes, at the zone-boundary point k = (0, 1, 0): the conductivity mass is 2.0, and α uses ⟨√m⟩² = 1.9. Summed over the polar modes, α is 3.72, and with a mean phonon of 70 meV the length √(ħ/2mω) is 5.3 Å. The polaron is bound by 275 meV, and its mass is 4.8. So heavy a carrier, with so short a length, may really be a small polaron, which this model doesn't describe.", "Each band within 0.12 eV of an edge is calculated out to 0.4 Å⁻¹ from it, and interpolated smoothly between the calculated directions. The conductivity mass is from the carriers' mean squared speed in those bands, by Boltzmann's weights. Their kT is set to two fifths of the phonons' energy, so that a parabolic band's current would be carried at that energy.", "For the coupling and the range of masses, a band is taken as a parabola in each direction, which understates α and the polaron's mass where it flattens further out. Where it doesn't reach the phonons' energy, the parabola is fitted where it comes nearest to that, and is rough. In the coupling, a split-off band counts by its Boltzmann factor at 300 K, or is left out if it's over 0.04 eV away and flat in some direction. A polaron's mass is the conductivity mass times the factor that Feynman's whole solution gives for the ellipsoid that best fits its band.", "The remaining notes are on the crystal's structure and ground state.", "Another structure of this formula, one built by analogy with a form of Er₃TaO₇, in space group P-1, lies 6 meV per atom below the crystal."]}, "run_times": {"this_property": ["r²SCAN DFPT Γ-point phonons, permittivity and Born charges with their ground state (22 atoms, 36 k-points, further k-points of its own for the field's response): 1.8 min on 16 vCPUs (AMD EPYC).", "r²SCAN single point with band energies, 2 runs (22 atoms, 36 k-points, bands at 56 k-points): 20 to 23 s each on 16 vCPUs (AMD EPYC).", "r²SCAN single point with band energies, 3 runs (22 atoms, 36 k-points): from 27 s (bands at 6 k-points) to 34 s (bands at 14 k-points) on 4 vCPUs (AMD EPYC), summing to 93 s.", "Together these used 46 vCPU-minutes."]}}